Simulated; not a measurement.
{"formula": "MgIr7", "space_group": "Fm-3m", "property": "optical response and colour of a metal", "method": {"name": "r²SCAN", "program": "dft", "known_error": "In our tests on 21 metals, its reflectance near 633 nm missed the measured one by 4 percentage points in the median, but by 19 to 28 in copper, TiN and AuAl₂, and in an earlier test by 38 in VN."}, "notes": ["The spectrum is that of independent particles, without local fields or spin–orbit coupling. The free electrons' damping isn't calculated, but taken as 0.1 eV. The transitions between bands are smeared by 0.1 eV, and their lifetimes, which would smooth peaks and dips, are left out.", "A reflectance is a flat surface's at normal incidence, and the colour is that of its mirror reflection in daylight. They and ε are means over polarisations. The film is free-standing and has that mean ε, and the sunlight is AM1.5G. The sphere is far smaller than the wavelength, and a value for a range is a mean over photon energy.", "The lowest plasmon is taken as the first energy at which ε₁ rises through zero with an ε₂ under 2, or under 5 if that zero is sharp."], "values": {"unscreened_plasma_energy_of_free_electrons_eV": 7.49, "lowest_plasmon_eV": null, "interband_onset_eV": null, "reflectance_percent": {"450 nm": 74, "550 nm": 75, "633 nm": 75, "650 nm": 75}, "permittivity_at_633_nm": {"ε1": -22, "ε2": 30}, "interband_ε2": {"0.5 eV": 170, "0.75 eV": 106, "1 eV": 58, "1.25 eV": 49, "1.5 eV": 40, "2 eV": 29, "3 eV": 13, "5 eV": 7.2}, "plasmonic_quality_−ε1/ε2_at_633_nm": 0.73, "colour_CIELAB": {"L*": 89, "a*": 0, "b*": 0, "C*": 0}, "sunlight_absorbed_by_an_opaque_piece_percent": 21, "daylight_through_a_10_nm_film_percent": 12, "absorption_of_a_small_sphere_in_water_um2_per_um3": {"400 to 700 nm": 8.5, "700 to 1350 nm": 2.0}, "mean_interband_ε2_from_800_to_2500_nm": 78}, "structure": {"cell": {"a": 7.697}, "sites": [["Mg", "4a", 0, 0, 0], ["Ir", "4b", 0.5, 0.5, 0.5], ["Ir", "24d", 0, 0.25, 0.25]], "relaxed_in": "r²SCAN", "starting_structure": "a calculated one from the Alexandria database"}, "ground_state": {"method": "r²SCAN", "program": "dft", "energy_above_hull_meV_per_atom": 0, "magnetic_order": "none"}, "notes_on_the_results": {"notes": ["The mean ε₁ first rises through zero at 7.43 eV, but with an ε₂ of 3.6 that is too damped to count as a plasmon. With such a loss a zero counts only if its width is under a fifth of its energy, and this one's width is 2.61 eV. The mean ε has no plasmon up to 24 eV.", "The mean ε₂ of the transitions between bands is already over 1 at 0.3 eV, the lowest energy that is looked at, so no onset is given.", "The absorption of a small sphere of it in water has no strong, clear peak between 0.5 and 5 eV, but rises to 66 μm² per μm³ by 5 eV. The sphere's plasmon needs ε₁ near −3.5 and a small ε₂."]}, "run_times": {"this_property": ["r²SCAN single point with independent-particle optics (8 atoms, 8×8×8 k-mesh, 71 empty bands, k·p interpolation between the k-points): 5.5 min on 4 vCPUs (AMD EPYC)."]}}